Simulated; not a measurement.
{"formula": "BaAu(SeO3)2", "space_group": "C2/c", "property": "effective masses", "method": {"name": "r²SCAN without spin–orbit coupling or phonons, as the bare bands' conductivity masses, averaged over each edge's carriers at 300 K", "program": "The DFT code and BoltzTraP2 26.3.1"}, "notes": ["A carrier's mass is the harmonic mean over directions.", "The distance to the next band is the least at one k-point, among the states within 0.1 eV of the edge.", "The masses are averaged over magnetic domains.", "Spin–orbit coupling on its heavy atoms can change the masses markedly.", "The moments are held in their order, which a real crystal may have lost at 300 K. Another order, even of nearly the same energy, can halve or double a heavy mass.", "Values are capped at 50 mₑ. A heavier mass is only rough, and the interpolation's noise can make it far too light.", "The remaining notes are on the crystal's structure and ground state.", "r²SCAN can choose the wrong magnetic order, or give one to a crystal that really has none."], "caution": "Some of these results are doubtful; see the notes after them.", "values": {"electron_mass_mₑ": 4.6, "electron_masses_by_direction_mₑ": {"along b": 1.6, "at 30° from [10−1]": 33, "at 8° from [101]": "over 50"}, "electron_density_of_states_mass_mₑ": 8.2, "effective_density_of_conduction_states_at_300_K_per_cm3": 5.9e+20, "distance_to_the_next_conduction_band_of_its_spin_eV": 0.0, "hole_mass_mₑ": 12, "hole_masses_by_direction_mₑ": {"along b": 4.6, "at 27° from the normal to the bc plane": 29, "along [101]": "over 50"}, "hole_density_of_states_mass_mₑ": 11, "effective_density_of_valence_states_at_300_K_per_cm3": 9.8e+20, "distance_to_the_next_valence_band_of_its_spin_eV": 0.0}, "structure": {"cell": {"a": 8.061, "b": 5.405, "c": 16.4, "beta": 88.4}, "sites": [["Ba", "4e", 0, 0.0305, 0.25], ["Au", "4a", 0, 0, 0], ["Se", "8f", 0.1212, 0.4981, 0.3993], ["O", "8f", 0.0038, 0.2349, 0.8957], ["O", "8f", 0.0367, 0.2815, 0.092], ["O", "8f", 0.1746, 0.4684, 0.3004]], "relaxed_in": "r²SCAN", "starting_structure": "a calculated one from the Open Quantum Materials Database"}, "ground_state": {"method": "r²SCAN", "program": "dft", "energy_above_hull_meV_per_atom": 94, "magnetic_order": "antiferromagnetic"}, "notes_on_the_results": {"notes": ["Electrons: 1.62 mₑ along b, 33.3 at 30° from [10−1] and 100 at 8° from [101], with a harmonic mean of 4.57. Their density-of-states mass, with all bands and valleys, is 8.20 mₑ. At the edge's own wavevector, the next band of its spin lies 0.02 eV higher. Among the states within 0.1 eV of the edge, that vertical distance falls to zero.", "Holes: 4.63 mₑ along b, 29.2 at 27° from the normal to the bc plane and 150 along [101], with a harmonic mean of 11.7. Their density-of-states mass, with all bands and valleys, is 11.5 mₑ. At the edge's own wavevector, the next band of its spin lies 0.01 eV lower. Among the states within 0.1 eV of the edge, that vertical distance falls to zero.", "The gap of these bands, 1.03 eV, is well under HSE06's, 2.32, so their edges may be other states than the real ones, or have other shapes.", "The magnetic cell is twice as large as the crystal's primitive cell. That folds the bands, so the next band can be the same one, brought from another wavevector.", "The remaining notes are on the crystal's structure and ground state.", "Without a U, the gap in r²SCAN of a compound with moments on an open d shell can be several times too narrow."], "on_the_method": {"known_error": "We have no test on magnets or on bands as narrow as its electrons' and holes', whose masses depend strongly on the functional, and whose real carriers often hop as small polarons."}}, "run_times": {"this_property": ["r²SCAN single point with band energies, 6 runs (40 atoms, 60 k-points, spin-polarised): from 42 s (bands at 1 k-point) to 7.6 min (bands at 320 k-points) on 16 vCPUs (AMD EPYC), summing to 27 min.", "BoltzTraP2, band interpolation and Boltzmann transport (40 atoms, 8 bands, 513 irreducible k-points): 5 s on 4 vCPUs (Intel Xeon).", "Together these used 7.1 vCPU-hours."]}}